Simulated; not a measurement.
{"formula": "LiMnP3O9", "space_group": "P2_12_12_1", "property": "band gap", "method": {"name": "HSE06, without phonons or spin–orbit coupling", "program": "dft"}, "notes": ["Excitations within a partly filled d shell can absorb light far below this gap.", "Coordinates of k are in the reciprocal axes of the conventional cell.", "The remaining notes are on the crystal's structure and ground state.", "r²SCAN+U can choose the wrong magnetic order, or give one to a crystal that really has none."], "caution": "The crystal's structure or ground state is in some doubt; see the notes after the results.", "values": {"band_gap_eV": 5.84, "gap_type": "indirect, but nearly direct", "valence_top_at": "zone-boundary point k = (0, 0.5, 0.5)", "conduction_bottom_at": "Γ", "least_direct_gap_eV": 5.87, "least_direct_gap_at": "Γ", "sizes_of_the_largest_moments_within_atomic_spheres_μB": {"Mn": 4.28}}, "structure": {"cell": {"a": 8.455, "b": 8.672, "c": 8.765}, "sites": [["Li", "4a", 0.1527, 0.1359, 0.3847], ["Mn", "4a", 0.1275, 0.8565, 0.1626], ["P", "4a", 0.0274, 0.3224, 0.6815], ["P", "4a", 0.1906, 0.4767, 0.1889], ["P", "4a", 0.1996, 0.8073, 0.5632], ["O", "4a", 0.0392, 0.773, 0.6557], ["O", "4a", 0.091, 0.6073, 0.1342], ["O", "4a", 0.105, 0.8775, 0.9166], ["O", "4a", 0.1284, 0.3812, 0.3179], ["O", "4a", 0.1284, 0.1958, 0.6193], ["O", "4a", 0.1374, 0.4633, 0.734], ["O", "4a", 0.1571, 0.8624, 0.4082], ["O", "4a", 0.1919, 0.0968, 0.1585], ["O", "4a", 0.2306, 0.3641, 0.0483]], "relaxed_in": "r²SCAN+U (U = 1.7 eV on Mn)", "starting_structure": "a calculated one from the Materials Project"}, "ground_state": {"method": "r²SCAN+U", "program": "dft", "energy_above_hull_meV_per_atom": 0, "band_gap_eV": 4.76, "magnetic_order": "antiferromagnetic", "kind_of_order_is_decided_in_this_method": false}, "notes_on_the_results": {"notes": ["The remaining notes are on the crystal's structure and ground state.", "Learned potentials relaxed some other structures of this formula and put them higher, and DFT didn't calculate them, so one may still be lower.", "The magnetic order is undecided, since the lowest states are too close to rank with confidence.", "The gap depends on the order: in r²SCAN+U and on the same k-points, another state, with a net moment of 5.0 μB per formula unit, has a gap that is 0.17 eV narrower."], "on_the_method": {"known_error": "We have no test on such salts of divalent manganese, and in our tests on ten ionic halides without moments, to which it gave 4 to 6 eV, HSE06 was 1.1 to 2.6 eV narrower than the measured band gap."}}, "run_times": {"this_property": ["HSE06 single point with band energies (56 atoms, 3×3×3 k-mesh, bands at 7 k-points, spin-polarised): 1.9 min on 32 vCPUs (AMD EPYC)."]}}